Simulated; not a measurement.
{"formula": "CoNi2", "space_group": "P2_1/m", "property": "magnetic ground state among collinear orders", "method": {"name": "r²SCAN", "program": "dft", "known_error": "On metals of V to Ni other than oxides and halides in our tests, it told rightly whether a magnet has a net moment or is an antiferromagnet in 82 of 96, made strong magnets' net moments 14% too large on average, and gave moments to 13 of 22 that have no magnetic order. Its competing phases and elements may have used any of our builds. Put on one zero, their energies agreed within 0.13 meV per atom in nine of ten, but about one magnetic run in fifty ended in another state."}, "notes": ["The moments are spins alone, and a site's is that within a sphere whose radius is about 0.4 of its atom's shortest bond.", "A label such as Ni1 counts that element's sites, in the structure's order.", "Moments that are too large can reverse the polarisation's sign, as they do in iron.", "r²SCAN puts the magnetic metals Cr, Fe and Co too low in energy beside many of their compounds, so one that has been made can seem unstable, most of all where that element is among its competing phases.", "In our tests r²SCAN made most magnetic metals' net moments too large, a few by over half. A weak moment can be several times too large, and even a large one may not be real."], "caution": "Some of these results are doubtful; see the notes after them.", "structure": {"cell": {"a": 4.291, "b": 2.445, "c": 6.041, "beta": 90.3}, "sites": [["Co", "2e", 0.0864, 0.25, 0.3331], ["Ni", "2e", 0.4148, 0.25, 0.665], ["Ni", "2e", 0.7504, 0.25, 0.0013]], "relaxed_in": "r²SCAN", "starting_structure": "a calculated one from the Alexandria database"}, "values": {"magnetic_order": "ferromagnetic", "kind_of_order_is_decided_in_this_method": true, "net_moment_μB_per_formula_unit": 3.28, "magnetisation_T": 1.21, "site_moments_μB": {"Co": 1.99, "Ni1": 0.77, "Ni2": 0.79}, "spin_polarisation_at_fermi_level_percent": -75, "list_of_orders": [{"order": "parallel spins", "energy_meV_per_magnetic_atom": 0}, {"order": "spins opposed in none of the Co–Ni1 pairs at 2.44 Å, none of the Ni1–Ni1 pairs at 2.45 Å, 1/3 of the Co–Ni2 pairs at 2.46 Å and all of the Ni1–Ni2 pairs at 2.47 Å (0.2 to 0.7 μB on Ni)", "energy_meV_per_magnetic_atom": 58}, {"order": "spins opposed in none of the Co–Ni1 pairs at 2.44 Å, half of the Ni1–Ni1 pairs at 2.45 Å, none of the Co–Ni2 pairs at 2.46 Å and none of the Ni1–Ni2 pairs at 2.47 Å (0.5 μB on Ni)", "energy_meV_per_magnetic_atom": 78}, {"order": "spins opposed in all of the Co–Ni1 pairs at 2.44 Å, half of the Ni1–Ni1 pairs at 2.45 Å, none of the Co–Ni2 pairs at 2.46 Å and none of the Ni1–Ni2 pairs at 2.47 Å", "energy_meV_per_magnetic_atom": 90}]}, "ground_state": {"method": "r²SCAN", "program": "dft", "energy_above_hull_meV_per_atom": 26}, "notes_on_the_results": {"notes": ["By their coarse meshes of k-points, the list's energies can be several meV off.", "The polarisation is averaged over about 0.1 eV, and is negative since it favours the minority spin.", "Another structure of this formula, one from Alexandria in space group Immm, lies 21 meV per atom below the crystal.", "This is the lowest state found from 34 collinear starts. The list's distances and energies, per Co or Ni atom, are from rougher runs with fewer k-points, on the structure relaxed from parallel spins. With the two compared states relaxed and with the full k-points, the best other state lies 57 meV per Co or Ni atom higher. The list leaves out further states, from +103 up."]}}